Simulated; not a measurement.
{"formula": "Cu3AsSe3S", "space_group": "Cm", "property": "surface energy and work function", "of": {"face": "(0 0 1)", "terminations": ["half a plane of Se, with CuAs at 1.44 Å beneath it as cut", "half a plane of Se, with 2 Cu at 1.39 Å beneath it as cut"]}, "method": {"name": "r²SCAN on a slab", "program": "dft", "known_error": "In our r²SCAN tests, work functions were 0.2 eV too low on average and up to 0.7 (37 faces of 16 crystals), and five elements' mean surface energies within 21% of measurement; compounds' are untested."}, "notes": ["The surface stress is rough: in our test on one face of a metal, it went from 0.8 to 1.9 N/m with the mesh and the thickness.", "The cut leaves half of one plane on each side, and a face that ends in a whole plane can have very different values.", "The cut breaks 10.0 Cu–Se (2.39 to 2.41 Å) and 3.3 As–Se (2.43 Å) bonds per nm², for the two new faces together.", "The slab's two sides differ, so its energy and stress are their means, and any pair of numbers is in the order of the terminations.", "The slab is bare and stoichiometric. A learned potential (PET-OMat) chose its cut and starting positions, from which r²SCAN relaxed it, with its middle held. A reconstruction may have been missed, and no other thickness was tried.", "The remaining notes are on the crystal's structure and ground state.", "r²SCAN puts Cu's and Ag's filled d levels too high, so such a compound's gap is typically 0.6 to 1.1 eV too narrow, and can close."], "caution": "Some of these results are doubtful; see the notes after them.", "values": {"mean_surface_energy_J_per_m2": 0.45, "work_function_eV": [5.67, 5.08], "mean_tensile_surface_stress_averaged_over_directions_N_per_m": 0.5, "outer_atoms_move_out_from_slab_middle_A": [{"Se": -0.12}, {"Se": -0.12}]}, "structure": {"cell": {"a": 7.739, "b": 7.787, "c": 6.666, "beta": 125.11}, "sites": [["Cu", "2a", 0, 0, 0], ["Cu", "4b", 0.0224, 0.2632, 0.5252], ["As", "2a", 0.5228, 0, 0.0103], ["Se", "2a", 0.1359, 0, 0.7512], ["Se", "4b", 0.1451, 0.2454, 0.2693], ["S", "2a", 0.6414, 0, 0.7601]], "relaxed_in": "r²SCAN", "starting_structure": "a calculated one from the Open Quantum Materials Database", "slab": {"atoms": 24, "thickness_A": 16.4, "surface_cell": {"a": 5.49, "b": 5.49, "gamma": 90.4}}}, "ground_state": {"method": "r²SCAN", "program": "dft", "energy_above_hull_meV_per_atom": 13, "magnetic_order": "none"}, "notes_on_the_results": {"notes": ["Relaxing forms new Se–Se bonds of 2.50 Å.", "It moves Se atoms by up to 1.1 Å, so the values are of a face that has rearranged, and may no longer end as it was cut.", "Another cut of this face gives 0.47 J/m², as the mean of its two sides.", "Another cut of this face gives 0.43 J/m², as the mean of its two sides."]}, "run_times": {"this_property": ["The learned potential PET-OMat, first guess at the structure, which DFT may not use (8 atoms): 7 s on 4 vCPUs (Intel Xeon).", "The learned potential PET-OMat, screening and relaxations of candidate slabs, 4 runs (at most 112 atoms): from 48 s (1 face) to 3.0 min (14 faces) on 16 vCPUs, summing to 5.9 min.", "r²SCAN relaxation in a fixed cell, 7 runs (cell with vacuum): from 69 s (24 atoms, 36 k-points, 6 steps) to 4.5 min (24 atoms, 49 k-points, 7 steps) on 16 vCPUs (AMD EPYC), summing to 16 min.", "r²SCAN single point, 12 runs: from 34 s (8 atoms, 1,200 k-points) to 3.4 min (48 atoms, 54 k-points, cell with vacuum) on 16 vCPUs (AMD EPYC), summing to 20 min.", "Together these used 11 vCPU-hours.", "These runs were for 7 cuts of its faces together."]}}